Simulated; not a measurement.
{"subject": "A step of wet etching: the Ga–As bond of Ga(OH)₂(H₂O)–AsH₂, attacked in water by H₃PO₄, with 3 further water molecules", "context": "The cluster is a free molecule that stands for one site of GaAs, with no lattice to hold it. A metal starts with at most four neighbours here, fewer than it has in many solids, and so may react far more easily than its film. Its levels include its uptake of water, which is taken to be fast, so they aren't like for like with a nonmetal's. It can take up only the case's own few waters, which it shares with any second metal, so it may still have too few. The etchant is met in hot phosphoric acid. Clusters and etchants are crossed systematically, so this needn't be a workable etch, and one step's rate isn't a film's etch rate.", "cluster_smiles": "[OH][Ga:1]([OH])(<-[OH2])[AsH2:2]", "etchant_smiles": "[OH:3]P(O)(O)=O", "numbered_atoms": "1 is the centre, 2 leaves it, and 3 or an atom like it attacks. Protons on N, O, S and halogens are free to move, so the names are of the starting forms.", "total_charge": 0, "method": {"search": "A learned potential (OrbMol-v2), with a correction for the solvent that we fitted to DFT, searched at random for the complexes, intermediates and saddles, with protons passing directly or by way of the other molecules. It kept only paths on which the named etchant breaks the named bond, though a water may bind the centre too, and which leave the cluster's other bonds whole. So an attack by another of the molecules, on another bond or on a capping group may be faster. Most of that search ran on a quicker network that we taught to copy the potential, which then refined the lowest. A second search tried more of the waters on each metal, and other ways of sharing them and their protons, at the minima and saddles of the likelier paths, and a third did so again at those that then seemed to decide the barrier. DFT converged those that seemed clearly lower, and ωB97M-V chose among them. B3LYP-D4 binds each of a metal's ligands about 10 kJ/mol more weakly than ωB97M-V. That, and its liking for H₃O⁺, were then allowed for in choosing those forms, the paths and the side wells. All structures are closed shells, so no path by way of radicals, or of the solid's own electrons and holes, was searched.", "structures_and_vibrations": "B3LYP-D4 in PySCF, in a C-PCM continuum of water with SMD's radii (but at least 2 Å for metals), then converged the lowest candidates, followed each saddle downhill to both its ends by relaxations in short steps, and gave the vibrations, by differences of its forces. Its basis is def2-SVP on H to F, and def2-TZVP on heavier atoms without the main groups' f functions, with diffuse functions on N, chalcogens and halogens. Every structure, vibration and energy here is from DFT or beyond. ", "energies": "Final energies are single points by PySCF, in the def2-TZVPD basis with density fitting, in SMD's continuum of water at 25 °C, with SMD18's radii for Br and I and at least 2 Å for each metal. Elements past Kr have def2's scalar-relativistic core potentials, and there is no other relativity, no spin–orbit coupling and no counterpoise correction. The second continuum is C-PCM, with 1.2 times the van der Waals radii (1.32 Å for H, and at least 2.4 Å for metals) and no surface tensions. The values in a vacuum are on the same structures. There most ions with two or more negative charges don't bind their last electrons, which only the basis holds in. CCSD(T) is a composite estimate of its basis limit in a vacuum, with ωB97M-V's solvation energy added: Hartree–Fock in quadruple zeta, MP2's correlation extrapolated from triple and quadruple zeta (both by PySCF), and Psi4's DLPNO-CCSD(T) less its local MP2 in triple zeta, with its normal cut-offs, but for a tight one on pairs and looser ones on triples. The bases are jun-cc-pV(n+d)Z for H, B to F and Al to Cl, cc-pwCVnZ for the d block, and aug-cc-pwCVnZ less its highest diffuse shell for the heavier p block, with core potentials from Cu on. The d block's outer cores and the heavier p block's d shells are correlated, and other cores are frozen. On 14 small reactions of ours, the local approximation was 0.014 eV (0.6% of their mean size) from canonical CCSD(T) on average, and at most 0.04 eV (3%), and bound every complex a little too weakly.", "charges_and_bond_orders": "Charges, Wiberg's bond orders (both in intrinsic atomic orbitals) and frontier levels are ωB97M-V's in SMD. Atoms are numbered by their lines in that point's own structure, and angles are in degrees.", "free_energies": "A free energy adds to each method's energy the zero-point and thermal terms of a rigid rotor and harmonic oscillator, with Grimme's free-rotor entropy for soft modes, at 1 mol/L. Each state is the lowest arrangement that was found for it, with no symmetry number or entropy of conformers, so values are for one bond. Changes of conformer and of hydrogen bonds, the moves of protons away from an intermediate's centre or within the reactants' and products' complexes, and a metal's uptake of water are all taken to be fast.", "barriers_and_rates": "The barrier is the largest rise in free energy along the path, from the separate reactants, their complex, or any intermediate that is reached before that rise's top. B3LYP-D4, with estimated thermal terms, judges which minima off the path are so reached. But where such a minimum seemed deep enough to raise the barrier, and its way in lay within about 30 kJ/mol of that top, ωB97M-V at 25 °C settles it for all methods. Every method's barrier is along the path that is lowest by ωB97M-V, which needn't be its own lowest. Rates are Eyring's, with no tunnelling or recrossing. The continuum is that of pure water at 25 °C at every temperature, which is a rough stand-in for a hot or concentrated bath, and its own entropy is counted in the energy. Bringing molecules together costs a gas's entropy here, so a barrier from the separate reactants probably grows too fast with temperature, by roughly 15 kJ/mol in 100 K, and these rates give no reliable activation energy."}, "known_errors": "These calculations missed their check against measurements, in every method. On 31 measured rates of molecules in water, ωB97M-V's barriers are 13 kJ/mol (17%) off on average, which is over a hundredfold in rate. It orders 49 of 53 clearly different pairs of molecules' rates rightly, but its differences are about as far off as the measured ones are large. Against 19 etch rates of Si, Ge and their compounds, each taken as one site's barrier, it's 27 kJ/mol (30%) off, and orders only 16 of 21 clear pairs rightly, so it doesn't predict selectivities. Its 22 activation energies are 30 kJ/mol (51%) too low on average. No molecule tested an oxidation, fluoride's attack on Si, or any bond of Si or Ge but Si–O, and nothing tested HfO₂, ZrO₂, a low-k film or any III–V compound but AlN. For metals, ωB97M-V's barriers are 15 kJ/mol (29%) too low on average for eight exchanges on dissolved Al and Ga. Against nine etch rates of metals' oxides they are 44 (54%) too low, and order only 8 of 14 clear pairs rightly. In our own tests, three new searches in place of the one, with an earlier and less thorough way of following them up, moved 102 barriers by 4 kJ/mol (6%) on average, 13 of them by over 10, and by at most 26. Converging and vibrating the structures again in a triple-zeta basis on every atom moved 21 smaller cases' barriers by 1.2 kJ/mol (1.4%) on average, and by at most 4. The forces leave out the grid's response. Adding it, on a finer grid, moved 34 structures' free energies by 0.3 kJ/mol on average (0.4% of a typical barrier), and by at most 3.", "separate_reactants": {"about": "The zero of every level is the cluster alone at 1 mol/L, and the etchant together with its waters at 1 mol/L, each in the continuum. Its metal has taken up no more water there, so the other levels include any that it then binds.", "cluster": {"centre": "Ga2", "centre's_charge": 1.08, "centre's_neighbours": [{"atoms": "Ga2–As5", "group": "AsH₂, which leaves", "length_ang": 2.428, "bond_order": 0.95, "charge": -0.14}, {"atoms": "Ga2–O1", "group": "OH", "length_ang": 1.856, "bond_order": 0.68, "charge": -0.94, "hydrogen_bonds_accepted": 0, "angle_from_the_leaving_atom": 122}, {"atoms": "Ga2–O3", "group": "OH₂", "length_ang": 2.097, "bond_order": 0.33, "charge": -0.68, "hydrogen_bonds_accepted": 0, "angle_from_the_leaving_atom": 106}, {"atoms": "Ga2–O4", "group": "OH", "length_ang": 1.854, "bond_order": 0.68, "charge": -0.94, "hydrogen_bonds_accepted": 0, "angle_from_the_leaving_atom": 123}], "highest_filled_eV": -8.891, "lowest_empty_eV": 0.555}, "etchant_with_its_waters": {"molecules": "H₃PO₄ + 3 H₂O", "highest_filled_eV": -11.023, "imaginary_modes_counted_as_real_per_cm": ["14i"]}}, "mechanism": "binding first: the metal takes a new group, beside its waters or in place of one, and the bond breaks afterwards", "lowest_path_found": [{"point": "the reactants' complex", "molecules": "AsGaH₇O₃⁺ + H₂PO₄⁻ + 3 H₂O", "free_energy_at_25_C_kJ_per_mol": {"ωB97M-V": -16.2, "PBE0-D3(BJ)": -27.4, "r²SCAN-D4": -29.6, "LC-ωPBE-D3(BJ)": -16.8, "ωB97M-V in C-PCM": -17.9}, "energy_without_thermal_terms_by_ωB97M-V_kJ_per_mol": -95.9, "centre": "Ga2", "centre's_charge": 1.08, "centre's_neighbours": [{"atoms": "Ga2–As5", "group": "AsH₂, which leaves", "length_ang": 2.411, "bond_order": 1.02, "charge": -0.08}, {"atoms": "Ga2–O1", "group": "OH", "length_ang": 1.864, "bond_order": 0.64, "charge": -0.86, "hydrogen_bonds_accepted": 1, "angle_from_the_leaving_atom": 128}, {"atoms": "Ga2–O3", "group": "OH₂", "length_ang": 1.962, "bond_order": 0.46, "charge": -0.72, "hydrogen_bonds_accepted": 0, "angle_from_the_leaving_atom": 114}, {"atoms": "Ga2–O4", "group": "OH₂", "length_ang": 1.965, "bond_order": 0.45, "charge": -0.72, "hydrogen_bonds_accepted": 0, "angle_from_the_leaving_atom": 112}]}, {"point": "saddle 1", "what": "Between the two ends of its descents, Ga2–O10 forms.", "unstable_mode_per_cm": "60i", "that_mode_mostly_changes": ["Ga2–O10"], "free_energy_at_25_C_kJ_per_mol": {"ωB97M-V": 9.5, "PBE0-D3(BJ)": 2.1, "r²SCAN-D4": -1.4, "LC-ωPBE-D3(BJ)": 9.5, "ωB97M-V in C-PCM": 9.2}, "energy_without_thermal_terms_by_ωB97M-V_kJ_per_mol": -68.2, "centre": "Ga2", "centre's_charge": 1.04, "centre's_neighbours": [{"atoms": "Ga2–As5", "group": "AsH₂, which leaves", "length_ang": 2.411, "bond_order": 1.01, "charge": -0.07}, {"atoms": "Ga2–O1", "group": "OH", "length_ang": 1.858, "bond_order": 0.65, "charge": -0.88, "hydrogen_bonds_accepted": 1, "angle_from_the_leaving_atom": 129}, {"atoms": "Ga2–O3", "group": "OH₂", "length_ang": 1.989, "bond_order": 0.43, "charge": -0.71, "hydrogen_bonds_accepted": 0, "angle_from_the_leaving_atom": 115}, {"atoms": "Ga2–O4", "group": "OH₂", "length_ang": 2.003, "bond_order": 0.42, "charge": -0.7, "hydrogen_bonds_accepted": 0, "angle_from_the_leaving_atom": 111}, {"atoms": "Ga2–O10", "group": "O(P)", "length_ang": 2.82, "bond_order": 0.12, "charge": -1.06, "hydrogen_bonds_accepted": 1, "angle_from_the_leaving_atom": 85}]}, {"point": "intermediate 1", "what": "an intermediate with the bond whole, and a new group other than water on the metal", "molecules": "AsGaH₇PO₆ + 4 H₂O", "free_energy_at_25_C_kJ_per_mol": {"ωB97M-V": -35.5, "PBE0-D3(BJ)": -45.0, "r²SCAN-D4": -45.8, "LC-ωPBE-D3(BJ)": -36.9, "ωB97M-V in C-PCM": -45.7}, "energy_without_thermal_terms_by_ωB97M-V_kJ_per_mol": -115.4, "centre": "Ga2", "centre's_charge": 1.06, "centre's_neighbours": [{"atoms": "Ga2–As5", "group": "AsH₂, which leaves", "length_ang": 2.416, "bond_order": 1.0, "charge": -0.1}, {"atoms": "Ga2–O1", "group": "OH", "length_ang": 1.865, "bond_order": 0.65, "charge": -0.88, "hydrogen_bonds_accepted": 1, "angle_from_the_leaving_atom": 123}, {"atoms": "Ga2–O3", "group": "OH₂", "length_ang": 1.973, "bond_order": 0.44, "charge": -0.72, "hydrogen_bonds_accepted": 0, "angle_from_the_leaving_atom": 115}, {"atoms": "Ga2–O6", "group": "O(P)", "length_ang": 1.91, "bond_order": 0.53, "charge": -0.97, "hydrogen_bonds_accepted": 0, "angle_from_the_leaving_atom": 111}]}, {"point": "saddle 2", "what": "Between the two ends of its descents, H17 moves from O4 to As5 and H20 moves from O9 to O4.", "unstable_mode_per_cm": "1058i", "that_mode_mostly_changes": ["O4–H17", "As5–H17"], "free_energy_at_25_C_kJ_per_mol": {"ωB97M-V": 37.5, "PBE0-D3(BJ)": 16.7, "r²SCAN-D4": 13.0, "LC-ωPBE-D3(BJ)": 20.7, "ωB97M-V in C-PCM": 36.2}, "energy_without_thermal_terms_by_ωB97M-V_kJ_per_mol": -29.1, "centre": "Ga2", "centre's_charge": 1.13, "centre's_neighbours": [{"atoms": "Ga2–As5", "group": "AsH₃, which leaves", "length_ang": 2.431, "bond_order": 0.82, "charge": 0.13}, {"atoms": "Ga2–O1", "group": "OH", "length_ang": 1.869, "bond_order": 0.63, "charge": -0.88, "hydrogen_bonds_accepted": 1, "angle_from_the_leaving_atom": 115}, {"atoms": "Ga2–O3", "group": "OH", "length_ang": 1.858, "bond_order": 0.65, "charge": -0.89, "hydrogen_bonds_accepted": 1, "angle_from_the_leaving_atom": 121}, {"atoms": "Ga2–O6", "group": "O(P)", "length_ang": 1.901, "bond_order": 0.52, "charge": -0.98, "hydrogen_bonds_accepted": 0, "angle_from_the_leaving_atom": 104}], "other_changing_bonds": [{"atoms": "O4–H17", "length_ang": 1.325, "bond_order": 0.32}, {"atoms": "As5–H17", "length_ang": 1.711, "bond_order": 0.61}]}, {"point": "intermediate 2", "what": "an intermediate with the bond whole, and a new group other than water on the metal", "molecules": "AsGaH₁₁PO₈ + 2 H₂O", "free_energy_at_25_C_kJ_per_mol": {"ωB97M-V": -5.3, "PBE0-D3(BJ)": 1.3, "r²SCAN-D4": -13.5, "LC-ωPBE-D3(BJ)": -10.8, "ωB97M-V in C-PCM": -1.7}, "energy_without_thermal_terms_by_ωB97M-V_kJ_per_mol": -77.4, "centre": "Ga2", "centre's_charge": 1.18, "centre's_neighbours": [{"atoms": "Ga2–As5", "group": "AsH₃, which leaves", "length_ang": 2.688, "bond_order": 0.48, "charge": 0.32}, {"atoms": "Ga2–O1", "group": "OH", "length_ang": 1.875, "bond_order": 0.64, "charge": -0.95, "hydrogen_bonds_accepted": 0, "angle_from_the_leaving_atom": 95}, {"atoms": "Ga2–O3", "group": "OH₂", "length_ang": 2.056, "bond_order": 0.36, "charge": -0.7, "hydrogen_bonds_accepted": 0, "angle_from_the_leaving_atom": 92}, {"atoms": "Ga2–O4", "group": "OH₂", "length_ang": 2.071, "bond_order": 0.35, "charge": -0.7, "hydrogen_bonds_accepted": 0, "angle_from_the_leaving_atom": 172}, {"atoms": "Ga2–O10", "group": "O(P)", "length_ang": 1.921, "bond_order": 0.51, "charge": -0.99, "hydrogen_bonds_accepted": 0, "angle_from_the_leaving_atom": 85}, {"atoms": "Ga2–O12", "group": "OH₂", "length_ang": 2.071, "bond_order": 0.36, "charge": -0.72, "hydrogen_bonds_accepted": 0, "angle_from_the_leaving_atom": 87}]}, {"point": "saddle 3", "what": "Between the two ends of its descents, Ga2–As5 breaks.", "unstable_mode_per_cm": "36i", "that_mode_mostly_changes": ["Ga2–As5"], "free_energy_at_25_C_kJ_per_mol": {"ωB97M-V": -4.9, "PBE0-D3(BJ)": -2.6, "r²SCAN-D4": -11.1, "LC-ωPBE-D3(BJ)": -9.3, "ωB97M-V in C-PCM": -8.5}, "energy_without_thermal_terms_by_ωB97M-V_kJ_per_mol": -73.5, "centre": "Ga2", "centre's_charge": 1.26, "centre's_neighbours": [{"atoms": "Ga2–As5", "group": "AsH₃, which leaves", "length_ang": 2.962, "bond_order": 0.32, "charge": 0.24}, {"atoms": "Ga2–O1", "group": "OH", "length_ang": 1.847, "bond_order": 0.66, "charge": -0.88, "hydrogen_bonds_accepted": 1, "angle_from_the_leaving_atom": 88}, {"atoms": "Ga2–O3", "group": "OH", "length_ang": 1.837, "bond_order": 0.7, "charge": -0.93, "hydrogen_bonds_accepted": 0, "angle_from_the_leaving_atom": 83}, {"atoms": "Ga2–O4", "group": "OH₂", "length_ang": 2.003, "bond_order": 0.41, "charge": -0.71, "hydrogen_bonds_accepted": 0, "angle_from_the_leaving_atom": 177}, {"atoms": "Ga2–O10", "group": "O(P)", "length_ang": 1.896, "bond_order": 0.51, "charge": -0.97, "hydrogen_bonds_accepted": 0, "angle_from_the_leaving_atom": 81}]}, {"point": "the products' complex", "molecules": "GaH₁₀PO₉ + AsH₃ + H₂O", "free_energy_at_25_C_kJ_per_mol": {"ωB97M-V": -17.4, "PBE0-D3(BJ)": -2.3, "r²SCAN-D4": -22.4, "LC-ωPBE-D3(BJ)": -15.4, "ωB97M-V in C-PCM": -8.9}, "energy_without_thermal_terms_by_ωB97M-V_kJ_per_mol": -87.2, "centre": "Ga2", "centre's_charge": 1.31, "centre's_neighbours": [{"atoms": "Ga2–As5", "group": "AsH₃, which leaves", "length_ang": 4.57, "bond_order": 0, "charge": 0.12}, {"atoms": "Ga2–O1", "group": "OH₂", "length_ang": 2.055, "bond_order": 0.36, "charge": -0.7, "hydrogen_bonds_accepted": 0}, {"atoms": "Ga2–O3", "group": "OH", "length_ang": 1.871, "bond_order": 0.64, "charge": -0.95, "hydrogen_bonds_accepted": 0}, {"atoms": "Ga2–O4", "group": "OH₂", "length_ang": 2.096, "bond_order": 0.32, "charge": -0.68, "hydrogen_bonds_accepted": 0}, {"atoms": "Ga2–O6", "group": "O(P)", "length_ang": 1.911, "bond_order": 0.52, "charge": -0.99, "hydrogen_bonds_accepted": 0}, {"atoms": "Ga2–O11", "group": "OH₂", "length_ang": 2.048, "bond_order": 0.37, "charge": -0.71, "hydrogen_bonds_accepted": 0}, {"atoms": "Ga2–O12", "group": "OH₂", "length_ang": 2.092, "bond_order": 0.33, "charge": -0.68, "hydrogen_bonds_accepted": 0}]}], "barrier": {"at_25_C_kJ_per_mol": {"ωB97M-V": 73.0, "PBE0-D3(BJ)": 61.7, "r²SCAN-D4": 58.8, "LC-ωPBE-D3(BJ)": 57.6, "ωB97M-V in C-PCM": 81.9}, "range_over_the_methods_kJ_per_mol": 24.3, "that_range_as_percent_of_ωB97M-V's_barrier": 33, "by_ωB97M-V_it_runs": "from intermediate 1 to saddle 2", "its_parts_by_ωB97M-V_kJ_per_mol": {"energy_in_a_vacuum": 130.4, "the_continuum": -44.2, "zero_point_energy": -15.3, "thermal_enthalpy": -2.0, "minus_T_times_entropy": 4.1}, "the_same_rise_by_the_structures'_B3LYP-D4_kJ_per_mol": 65.8}, "rates": [{"celsius": 25, "barrier_by_ωB97M-V_kJ_per_mol": 73.0, "log10_of_the_rate_per_second_with_1_mol_per_L_of_etchant": {"ωB97M-V": 0.0, "PBE0-D3(BJ)": 2.0, "r²SCAN-D4": 2.5, "LC-ωPBE-D3(BJ)": 2.7, "ωB97M-V in C-PCM": -1.6}}, {"celsius": 80, "barrier_by_ωB97M-V_kJ_per_mol": 73.5, "log10_of_the_rate_per_second_with_1_mol_per_L_of_etchant": {"ωB97M-V": 2.0, "PBE0-D3(BJ)": 3.7, "r²SCAN-D4": 4.1, "LC-ωPBE-D3(BJ)": 4.3, "ωB97M-V in C-PCM": 0.7}}, {"celsius": 160, "barrier_by_ωB97M-V_kJ_per_mol": 74.3, "log10_of_the_rate_per_second_with_1_mol_per_L_of_etchant": {"ωB97M-V": 4.0, "PBE0-D3(BJ)": 5.4, "r²SCAN-D4": 5.7, "LC-ωPBE-D3(BJ)": 5.8, "ωB97M-V in C-PCM": 2.9}}], "net_reaction": {"about": "That bond's reaction with the neutral reagent, between separate molecules in the continuum with no explicit water, each at 1 mol/L but for water, which is pure. Against eight measured equilibria, ωB97M-V's net reactions are 28 kJ/mol (109%) too favourable for the four in which HF replaces a borate's OH, and 6 (47%) off on average for the rest.", "smiles": "O=P(O)(O)O + [OH][Ga]([OH])(<-[OH2])[AsH2] >> O=P(O)(O)[O][Ga]([OH])([OH])<-[OH2] + [AsH3]", "free_energy_at_25_C_kJ_per_mol": {"ωB97M-V": -39.3, "PBE0-D3(BJ)": -33.2, "r²SCAN-D4": -40.7, "LC-ωPBE-D3(BJ)": -42.1, "CCSD(T)": -36.9, "ωB97M-V in C-PCM": -44.6}, "energy_without_thermal_terms_by_ωB97M-V_kJ_per_mol": -46.7}, "starts_in_the_search": 9586, "series": ["Ga(OH)₂(H₂O) bound to an element of group V, in which what changes is the group that leaves", "M(OH)₂(H₂O)–AsH₂, in which what changes is the element M", "Ga(OH)₂(H₂O)–AsH₂ with each etchant"], "structures_ang": {"the separate cluster": ["O 1.204 1.830 0.206", "Ga 0.105 0.478 -0.433", "O -0.895 -0.061 1.330", "O -1.271 1.436 -1.225", "As 0.986 -1.588 -1.354", "H 2.050 1.479 0.519", "H -0.441 -0.756 1.840", "H -1.039 0.674 1.952", "H -1.886 0.853 -1.692", "H 1.527 -2.030 0.004", "H -0.340 -2.316 -1.146"], "the reactants' complex": ["O 1.179 1.147 -1.698", "Ga -0.660 1.040 -1.416", "O -0.837 -0.904 -1.224", "O -0.785 1.536 0.481", "As -2.417 2.049 -2.724", "O 0.785 0.000 1.858", "P 2.173 -0.371 1.366", "O 2.683 0.726 0.341", "O 3.226 -0.226 2.571", "O 2.342 -1.763 0.834", "O 1.355 -2.241 -1.607", "O -3.078 0.621 1.428", "O -1.360 -1.523 1.305", "H 1.430 1.956 -2.170", "H 0.007 -1.431 -1.433", "H -0.127 1.003 1.041", "H -1.689 1.323 0.864", "H -1.780 1.581 -4.031", "H -1.688 3.390 -2.763", "H -2.653 -0.261 1.535", "H 2.077 0.896 -0.469", "H 3.149 0.608 3.065", "H 1.200 -3.194 -1.698", "H 1.766 -2.121 -0.706", "H -0.526 -1.098 1.636", "H -3.322 0.900 2.324", "H -1.338 -2.449 1.591", "H -1.111 -1.195 -0.304"], "saddle 1": ["O 1.827 -0.032 0.613", "Ga 0.960 1.516 0.063", "O -0.967 1.038 -0.049", "O 0.778 2.277 1.907", "As 1.684 3.193 -1.511", "O 0.059 -1.019 -4.169", "P -0.014 -0.968 -2.565", "O -1.327 -0.357 -2.117", "O 0.000 -2.514 -2.183", "O 1.226 -0.265 -2.106", "O 0.183 -1.489 2.067", "O -1.010 -3.055 0.175", "O -0.719 0.734 3.342", "H 1.940 -0.532 -0.216", "H -1.179 0.465 -0.889", "H 0.158 1.731 2.509", "H 0.464 3.196 1.928", "H 0.425 3.005 -2.352", "H 1.060 4.323 -0.694", "H -0.715 -1.430 -4.590", "H -1.277 0.537 0.725", "H -0.392 -2.713 -1.272", "H 0.861 -0.969 1.532", "H 0.694 -2.050 2.671", "H -1.958 -2.852 0.192", "H -0.608 -2.486 0.881", "H -0.486 -0.142 2.936", "H -1.665 0.858 3.172"], "intermediate 1": ["O 0.082 1.898 -1.300", "Ga -0.947 0.343 -1.329", "O 0.357 -0.944 -2.062", "O 1.021 2.377 1.099", "As -3.140 0.232 -2.337", "O -1.000 -0.212 0.498", "P -0.069 -0.881 1.521", "O -0.635 -0.514 2.950", "O 0.090 -2.357 1.404", "O 1.364 -0.191 1.408", "O -0.198 -3.326 -1.110", "O 2.735 -0.541 -1.003", "O -0.762 2.095 3.180", "H 0.669 2.305 0.157", "H 0.124 -1.887 -1.784", "H -0.140 -3.054 -0.157", "H 1.323 0.819 1.343", "H -3.060 -1.290 -2.442", "H -2.571 0.432 -3.739", "H 1.781 2.977 1.075", "H 2.404 -0.501 -0.079", "H -0.743 0.483 3.092", "H 1.297 -0.792 -1.731", "H -1.124 -3.577 -1.250", "H -1.633 2.453 2.946", "H 3.310 -1.321 -1.037", "H -0.168 2.342 2.432", "H -0.366 2.633 -1.744"], "saddle 2": ["O -1.989 -1.093 -0.349", "Ga -0.346 -1.357 0.501", "O -0.630 -1.361 2.337", "O 3.462 -1.469 -1.714", "As 1.122 -2.989 -0.544", "O 0.637 0.269 0.436", "P 1.257 1.205 -0.608", "O 0.356 1.176 -1.912", "O 2.669 0.918 -1.002", "O 1.163 2.657 0.007", "O -1.220 2.910 1.011", "O -2.153 1.406 -1.152", "O -1.417 1.121 3.095", "H -2.076 -1.661 -1.130", "H -2.210 0.447 -0.855", "H 0.255 2.827 0.445", "H 2.481 -2.234 -1.257", "H 1.464 -4.036 0.481", "H 0.296 -3.799 -1.504", "H 3.164 -0.532 -1.469", "H -0.626 1.311 -1.728", "H 3.431 -1.520 -2.685", "H -1.698 2.456 0.281", "H -1.241 -2.061 2.613", "H -0.856 1.365 3.847", "H -2.887 1.558 -1.765", "H -1.280 2.281 1.775", "H -1.129 0.202 2.844"], "intermediate 2": ["O 1.085 1.834 -2.117", "Ga 0.424 0.884 -0.642", "O -1.188 0.319 -1.786", "O 1.484 -0.814 -1.172", "As -0.938 2.960 0.389", "O 1.210 0.190 2.669", "P -0.026 -0.562 2.200", "O 0.021 -2.065 2.327", "O -1.281 -0.113 3.126", "O -0.407 -0.137 0.757", "O -1.875 -2.199 -1.451", "O 1.990 1.436 0.597", "O 0.378 -3.003 -0.129", "H 1.658 2.558 -1.825", "H -1.046 0.490 -2.730", "H 1.604 -0.919 -2.129", "H 1.113 -1.677 -0.825", "H -0.534 4.395 0.149", "H -1.028 2.993 1.896", "H 1.809 0.975 1.494", "H -1.093 -2.609 -1.006", "H -1.407 0.851 3.144", "H -1.458 -0.650 -1.699", "H -1.993 -2.696 -2.275", "H 2.842 1.101 0.274", "H -2.408 3.083 0.075", "H 0.259 -2.752 0.835", "H 0.804 -3.873 -0.148"], "saddle 3": ["O 1.649 1.656 0.819", "Ga 0.504 0.242 1.133", "O 0.296 -0.696 2.699", "O 1.656 -1.080 0.163", "As -1.317 2.155 2.472", "O -1.812 -2.184 -0.163", "P -1.717 -0.865 -0.846", "O -1.141 -0.953 -2.314", "O -3.205 -0.335 -1.053", "O -0.930 0.228 -0.108", "O 1.765 2.184 -1.817", "O 1.407 -0.377 -2.415", "O 0.514 -3.441 0.411", "H 1.396 2.447 1.317", "H 0.659 -1.591 2.607", "H 1.672 -0.902 -0.817", "H 1.308 -2.018 0.273", "H -1.813 3.367 1.706", "H -1.096 2.877 3.787", "H 1.958 -0.679 -3.152", "H -0.156 -0.742 -2.405", "H -3.276 0.531 -1.490", "H 1.705 2.060 -0.829", "H 0.997 2.726 -2.054", "H 1.559 0.609 -2.313", "H -2.692 1.614 2.814", "H -0.391 -3.070 0.247", "H 0.502 -3.761 1.326"], "the products' complex": ["O -0.645 -2.419 0.219", "Ga -0.221 -0.604 1.086", "O 0.105 -1.394 2.751", "O -2.216 -0.387 1.690", "As 2.381 2.975 -0.055", "O -0.779 0.296 -0.505", "P -0.224 0.379 -1.956", "O -1.076 -0.401 -2.925", "O 1.263 0.062 -1.962", "O -0.430 1.925 -2.399", "O 1.713 -0.706 0.420", "O 0.138 1.305 1.860", "O -2.401 -2.358 -1.720", "H -1.370 -2.427 -0.486", "H -2.498 -1.036 2.356", "H 0.127 2.542 -1.895", "H 2.205 3.467 -1.484", "H 3.163 4.203 0.389", "H 3.620 2.153 -0.372", "H -2.851 -0.459 0.957", "H 0.731 1.855 1.296", "H 0.565 1.267 2.733", "H -0.862 -3.107 0.867", "H 1.055 -1.463 2.919", "H -3.266 -2.024 -1.441", "H 1.680 -0.430 -0.568", "H 2.068 -1.609 0.451", "H -1.973 -1.606 -2.224"]}, "run_times": ["search by a learned potential (OrbMol-v2) plus a model of solvation (28 atoms): 743 s on 32 vCPUs (Intel Xeon).", "convergence of saddles, with the descents to their ends, by B3LYP-D4 in C-PCM water, in PySCF, 3 runs (28 atoms): 557 to 1,088 s each on 16 vCPUs (AMD EPYC).", "relaxation of the lowest candidates by B3LYP-D4 in C-PCM water, in PySCF, 6 runs (28 atoms): 539 to 729 s each on 16 vCPUs (AMD EPYC, Intel Xeon).", "search by a learned potential (OrbMol-v2) plus a model of solvation, 6 runs (11 to 28 atoms): 94 to 1,966 s each on 16 vCPUs (AMD EPYC, Intel Xeon).", "vibrations by B3LYP-D4 in C-PCM water, in PySCF, 9 runs (28 atoms): 678 to 1,093 s each on 32 vCPUs (AMD EPYC, Intel Xeon).", "def2-TZVPD single points in PySCF, in four functionals in SMD water, and in ωB97M-V also in C-PCM and a vacuum, 9 runs (28 atoms): 674 to 957 s each on 8 vCPUs (AMD EPYC, Intel Xeon).", "relaxation of the lowest candidates by B3LYP-D4 in C-PCM water, in PySCF, 5 runs (4 to 17 atoms): 17 to 276 s each on 4 vCPUs (AMD EPYC, Intel Xeon).", "vibrations by B3LYP-D4 in C-PCM water, in PySCF, 3 runs (4 to 11 atoms): 12 to 272 s each on 4 vCPUs (AMD EPYC).", "vibrations by B3LYP-D4 in C-PCM water, in PySCF, 3 runs (15 to 17 atoms): 212 to 239 s each on 16 vCPUs (AMD EPYC).", "def2-TZVPD single points in PySCF, in four functionals in SMD water, and in ωB97M-V also in C-PCM and a vacuum, 6 runs (4 to 17 atoms): 29 to 293 s each on 4 vCPUs (AMD EPYC, Intel Xeon).", "search by a learned potential (OrbMol-v2) plus a model of solvation, 2 runs (4 to 8 atoms): 15 to 161 s each on 4 vCPUs (AMD EPYC).", "relaxation of the lowest candidates by B3LYP-D4 in C-PCM water, in PySCF (15 atoms): 332 s on 8 vCPUs (AMD EPYC)."]}